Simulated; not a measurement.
{"formula": "Sb2Se3", "space_group": "R-3c", "property": "Seebeck coefficient against doping and temperature", "of": {"carriers": "holes"}, "method": {"name": "Boltzmann equation at a constant relaxation time, on r²SCAN's bands with spin–orbit coupling and without rVV10", "program": "The DFT code and BoltzTraP2 26.3.1", "known_error": "In our tests on six undoped semimetals at 300 K, it had the wrong sign in four, and missed the measured coefficients by 9 to 177 μV/K. In later tests with the DFT code on ScAs and WSi₂, whose bands overlap by over 1 eV, it had the right signs, and missed their small coefficients by up to 7 μV/K. In our tests on 18 doped crystals with gaps under 1 eV in r²SCAN, it missed 76 measured coefficients by 24 μV/K in the median, and nine in ten by under 100."}, "notes": ["BoltzTraP2 interpolated the bands from 472 k-points that symmetry leaves distinct, and misses further points near the edges by about 1 meV.", "Each mass is that of one parabolic band with as many holes and the same conductivity or Seebeck coefficient. Those are of the holes alone, and count the undoped crystal's own among them.", "The values without an axis are for grains of all orientations side by side.", "While one sign of carrier conducts, the coefficient depends on how the relaxation time changes with energy, and not on its length. The second set of values has scattering in proportion to the density of states, which in doped crystals missed measurements by more, nearly always falling short, and sometimes had the wrong sign.", "Doping only moves the Fermi level in the static crystal's bands, which is crude at 10²¹ per cm³. Phonon drag and polarons are left out, and whether the crystal can be so doped or so heated isn't calculated.", "The remaining notes are on the crystal's structure and ground state.", "The ground state's two gaps alone don't show whether spin–orbit coupling has inverted the bands."], "caution": "Some of these results are doubtful; see the notes after them.", "structure": {"cell": {"a": 7.324, "c": 19.223}, "sites": [["Sb", "12c", 0, 0, 0.1577], ["Se", "18e", 0.2922, 0, 0.25]], "relaxed_in": "r²SCAN+rVV10", "starting_structure": "a calculated one from the Alexandria database"}, "values": {"net_doping_per_cm3": [1e+18, 1e+19, 1e+20, 1e+21], "seebeck_coefficient_microvolt_per_K": {"300 K": [43, 142, 39, null], "600 K": [-30, 43, 75, null], "900 K": [-32, -8, 86, null]}, "seebeck_coefficient_with_scattering_by_density_of_states_microvolt_per_K": {"300 K": [166, 95, 14, null], "600 K": [118, 112, 33, null], "900 K": [96, 93, 48, null]}, "seebeck_coefficient_by_axis_microvolt_per_K": {"a": {"300 K": [62, 144, 37, null], "600 K": [-5, 61, 73, null], "900 K": [-7, 15, 87, null]}, "c": {"300 K": [-29, 133, 44, null], "600 K": [-122, -31, 83, null], "900 K": [-120, -91, 80, null]}}, "conductivity_over_relaxation_time_1e18_per_ohm_m_s": {"300 K": [0.52, 1.8, 13, null], "600 K": [3.1, 3.4, 12, null], "900 K": [6.9, 7.0, 12, null]}, "conductivity_over_relaxation_time_by_axis_1e18_per_ohm_m_s": {"a": {"300 K": [0.63, 2.2, 16, null], "600 K": [3.6, 4.0, 15, null], "900 K": [8.0, 8.2, 14, null]}, "c": {"300 K": [0.31, 0.91, 6.6, null], "600 K": [2.0, 2.0, 6.4, null], "900 K": [4.7, 4.6, 6.5, null]}}, "undoped_seebeck_coefficient_microvolt_per_K": {"300 K": -45, "600 K": -39, "900 K": -35}, "undoped_seebeck_coefficient_with_scattering_by_density_of_states_microvolt_per_K": {"300 K": 159, "600 K": 118, "900 K": 96}, "undoped_seebeck_coefficient_by_axis_microvolt_per_K": {"a": {"300 K": -23, "600 K": -14, "900 K": -9}, "c": {"300 K": -125, "600 K": -132, "900 K": -123}}, "undoped_conductivity_over_relaxation_time_1e18_per_ohm_m_s": {"300 K": 0.49, "600 K": 3.1, "900 K": 6.9}, "undoped_conductivity_over_relaxation_time_by_axis_1e18_per_ohm_m_s": {"a": {"300 K": 0.58, "600 K": 3.6, "900 K": 8.0}, "c": {"300 K": 0.31, "600 K": 2.0, "900 K": 4.7}}, "undoped_carriers_of_each_sign_per_cm3": {"300 K": 1.5e+18, "600 K": 1.2e+19, "900 K": 3.3e+19}, "fermi_level_below_the_valence_band_top_eV": {"300 K": [-0.01, 0.05, 0.24, null], "600 K": [0.02, 0.05, 0.22, null], "900 K": [0.06, 0.07, 0.21, null]}, "conductivity_mass_in_electron_masses": {"300 K": [0.16, 0.16, 0.22, null], "600 K": [0.18, 0.19, 0.23, null], "900 K": [0.22, 0.22, 0.26, null]}, "seebeck_mass_in_electron_masses": {"300 K": [0.27, 0.28, 0.28, null], "600 K": [0.29, 0.29, 0.29, null], "900 K": [0.29, 0.29, 0.3, null]}, "highest_power_factor_over_relaxation_time_1e10_W_per_m_K2_s": {"300 K": 3.9, "600 K": 7.5, "900 K": 9.7}, "doping_at_that_power_factor_per_cm3": {"300 K": 2e+19, "600 K": 6e+19, "900 K": 2e+20}, "seebeck_coefficient_at_that_power_factor_microvolt_per_K": {"300 K": 114, "600 K": 95, "900 K": 79}, "with_a_coefficient_of_at_least_100_microvolt_per_K": {"highest_power_factor_over_relaxation_time_1e10_W_per_m_K2_s": {"600 K": 7.4}, "doping_at_that_power_factor_per_cm3": {"600 K": 5e+19}, "seebeck_coefficient_at_that_power_factor_microvolt_per_K": {"600 K": 100}}, "gap_of_these_bands_eV": 0.09}, "ground_state": {"method": "r²SCAN+rVV10", "program": "dft", "energy_above_hull_meV_per_atom": 115, "magnetic_order": "none"}, "notes_on_the_results": {"notes": ["The undoped crystal's own electrons and holes change the coefficient by 10 μV/K or more up to 10¹⁸ per cm³ at 300 K, up to 10¹⁹ at 600 K and up to 10²⁰ at 900 K, and the second set's often at heavier doping and lower temperature too. Those values, of which some even have their sign reversed, hang on the gap, and on giving electrons and holes the same relaxation time. r²SCAN usually makes a gap too narrow. HSE06 gives these bands a gap of 0.30 eV.", "The bands have a gap of 0.09 eV, against a gap of 0.13 eV without spin–orbit coupling. A narrow gap or an overlap can change much with the method, and these results with it.", "Within 0.3 eV of their top, the valence bands have maxima at a point near k = (0, 0, 0.55) (2 valleys). Here k is in the reciprocal axes of the conventional cell. Valleys with a barrier of under 15 meV between them count as one.", "The undoped values hang on the gap, and the coefficient above all on the assumption that electrons and holes have the same relaxation time. At 300, 600 and 900 K the two sets disagree even in its sign, so the bands alone don't settle it.", "A null Seebeck coefficient at one doping is where the Fermi level would lie over 0.5 eV beyond the gap, which wasn't calculated.", "The highest power factor is sought among the dopings of 10¹⁷ to 10²¹ per cm³ that give the coefficient the carriers' own sign, and leave the Fermi level within 0.5 eV of the gap. At 600 and 900 K its coefficient is under 100 μV/K in size, so the carriers' own conduction of heat would leave a poor thermoelectric.", "The remaining notes are on the crystal's structure and ground state.", "The crystal lies 115 meV per atom above another structure of this formula, a measured one (COD 1537807) in space group Pnma, whose strongest bonds, judged by their lengths, form chains.", "In r²SCAN+rVV10, a gap as narrow as this crystal's is often half the real one, or less."]}, "run_times": {"this_property": ["r²SCAN single point, 2 runs (10 atoms): 7 s (50 k-points) and 10 s (5×5×5 k-mesh) on 4 vCPUs (AMD EPYC).", "r²SCAN single point with band energies, 4 runs (10 atoms, 108 k-points): from 12 s (bands at 19 k-points) to 18 s (bands at 62 k-points) on 4 vCPUs (AMD EPYC), summing to 61 s.", "r²SCAN+SOC single point with band energies, 4 runs (10 atoms, 4×4×4 k-mesh): from 15 s (bands at 19 k-points) to 76 s (bands at 216 k-points) on 16 vCPUs, summing to 3.1 min.", "BoltzTraP2, band interpolation and Boltzmann transport (10 atoms, 7 bands, 472 irreducible k-points): 10 s on 4 vCPUs (AMD EPYC).", "BoltzTraP2, band interpolation and search for valleys (10 atoms, 7 bands, 472 irreducible k-points): 8 s on 4 vCPUs (AMD EPYC).", "Together these used 56 vCPU-minutes."]}}